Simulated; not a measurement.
{"formula": "FeRuRh2Ir4", "space_group": "P4/mmm", "property": "Bader charges", "method": {"name": "r²SCAN, with Bader's analysis of the density", "program": "our DFT code", "known_error": "In our tests on over 100 crystals, our DFT code's and VASP's mean charges of an element differed by 0.01 e in the median, and by about 0.3 e at most, in perchlorates, where our DFT code's match a calculation with all the electrons."}, "notes": ["Sites are numbered by element in the order of the structure's list, and are given only where an element's atoms differ by 0.05 e or more.", "A Bader charge is not an oxidation state: in a salt it's usually smaller, and in an alloy it also counts how the atoms share the space.", "Our own script averages the atoms' charges, and gives any maximum of the density on a bond between two like atoms of a non-metal or metalloid to those atoms.", "Electrons between the atoms, as in an electride, count as an atom's unless the density has a maximum there.", "The values leave out spin–orbit coupling.", "The remaining notes are on the crystal's structure and ground state.", "r²SCAN puts the magnetic metals Cr, Fe and Co too low in energy beside many of their compounds, so one that has been made can seem unstable, most of all where that element is among its competing phases.", "r²SCAN can give a metal moments that are too large, or that the real one lacks, and can choose the wrong order."], "values": {"mean_charges_e": {"Fe": 0.79, "Ru": 0.15, "Rh": 0.1, "Ir": -0.28}, "charges_of_unlike_sites_e": {"Rh1": 0.13, "Rh2": 0.07}, "mean_basin_volumes_Å3": {"Fe": 9.3, "Ru": 13.4, "Rh": 13.0, "Ir": 15.4}}, "structure": {"cell": {"a": 3.798, "c": 7.634}, "sites": [["Fe", "1a", 0, 0, 0], ["Ru", "1c", 0.5, 0.5, 0], ["Rh", "1b", 0, 0, 0.5], ["Rh", "1d", 0.5, 0.5, 0.5], ["Ir", "4i", 0, 0.5, 0.2472]], "relaxed_in": "r²SCAN", "starting_structure": "a calculated one from the Alexandria database"}, "ground_state": {"method": "r²SCAN", "program": "our DFT code", "energy_above_hull_meV_per_atom": 60, "magnetic_order": "antiferromagnetic"}, "run_times": {"this_property": ["Our DFT code, r²SCAN single point with Bader charges (16 atoms, 400 k-points, spin-polarised): 64 s on 16 vCPUs (AMD EPYC)."]}}